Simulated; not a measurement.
{"formula": "NiWO4", "space_group": "P2/c", "property": "lattice thermal conductivity", "of": {"temperature_K": 600}, "method": {"name": "the phonons' Boltzmann equation with three-phonon, four-phonon and isotope scattering but none by spins, and wave-like tunnelling between branches, on forces from r²SCAN+U", "program": "The DFT code, phono3py 4.13 and FourPhonon 1.3, with our own scripts for the force constants", "known_error": "In our test of r²SCAN near 300 K on 44 crystals that are bonded in three dimensions, it lay typically 13% above single crystals' measured values and 50% above polycrystals', and one in ten was off by a factor of 2. None of those was a metal or a magnet, or held hydrogen."}, "notes": ["The conductivity is a mean over directions, for the perfect lattice as it is at 0 K, whether or not that survives to this temperature.", "The force constants were fitted to the forces in 58 randomly displaced supercells, with Born charges found by perturbation theory with PBEsol+U, on the crystal as relaxed in that.", "The forces are those of its antiferromagnetic order at 0 K. Heat that the spins carry is left out, and so is their scattering of phonons. In our test at 300 K, MnF₂, MnO and MnTe, and NiO and Fe₂O₃ with a U, came out at 0.7 to 1.4 times their measured conductivities, but Cr₂O₃ at 3.4 times.", "The strongest bonds set the cubic forces' share, which says little of a loosely held atom.", "The carriers' medians are weighted by the heat that each mode carries, and that of the free path needn't be the product of the other two. These medians follow whichever modes still carry the heat, so more scattering can raise them.", "Branches are counted from the lowest at each wavevector.", "The phonons' mesh has 729 wavevectors, and a listed mode's share of the heat is that of all its equivalent wavevectors together. The modes nearest Γ also stand for the longer waves that the mesh misses, so their shares, and those of the lowest frequencies, depend on the mesh.", "Tunnelling between branches is in the conductivity, and is left out of the shares of the heat and of the medians. Tunnelling isn't calculated again for any figure in grains, with one isotope or without four-phonon scattering.", "The grains' walls are taken to scatter every phonon.", "The heat capacity and the diffusivity too are the vibrations' alone.", "Wavevectors q are in the reciprocal axes of the conventional cell.", "The values leave out spin–orbit coupling.", "The remaining notes are on the crystal's structure and ground state.", "In our tests on oxides of divalent Mn or Ni, the gap in r²SCAN with a U was mostly too narrow, by up to 1.8 eV.", "r²SCAN+U can choose the wrong magnetic order, or give one to a crystal that really has none."], "structure": {"cell": {"a": 4.611, "b": 5.674, "c": 4.918, "beta": 89.97}, "sites": [["Ni", "2e", 0, 0.1581, 0.25], ["W", "2f", 0.5, 0.6799, 0.25], ["O", "4g", 0.2421, 0.1227, 0.5967], ["O", "4g", 0.2809, 0.392, 0.068]], "relaxed_in": "r²SCAN+U (U = 2.4 eV on Ni and 3 eV on W)", "starting_structure": "a measured one from the Crystallography Open Database"}, "values": {"conductivity_W_per_m_K": 4.5, "conductivity_by_axis_W_per_m_K": {"a": 4.2, "b": 3.4, "c": 5.9}, "isotopically_pure_conductivity_W_per_m_K": 4.5, "conductivity_in_100_nm_grains_W_per_m_K": 3.5, "lattice_thermal_diffusivity_mm2_per_s": 1.3, "isochoric_heat_capacity_MJ_per_m3_K": 3.52, "heat_carriers": {"median_free_path_nm": 16, "median_speed_km_per_s": 2.8, "median_lifetime_ps": 4.9, "percent_of_heat_capacity_that_carries_half_the_heat": 1.0}, "frequency_below_which_heat_is_carried_cm-1": {"50%": 73, "90%": 293}, "percent_of_heat_by_frequency_cm-1": {"0 to 50": 33, "50 to 100": 36, "100 to 150": 10, "150 to 200": 6, "200 to 250": 3, "250 to 300": 3, "300 to 350": 2, "350 to 400": 1, "400 to 450": 1, "450 to 500": 0, "over 500": 5}, "percent_of_heat_by_branch": {"1": 26, "2": 25, "3": 22, "4": 5, "5": 2, "6": 2, "7 to 36": 18}, "modes_that_carry_the_most_heat": [{"branch": 3, "at": "q = (1/9, 0, 0)", "equivalent_wavevectors": 2, "frequency_cm-1": 44, "speed_km_per_s": 5.4, "lifetime_ps": 23, "percent_of_heat": 3.1}, {"branch": 1, "at": "q = (1/9, 1/9, 0)", "equivalent_wavevectors": 4, "frequency_cm-1": 28, "speed_km_per_s": 2.8, "lifetime_ps": 52, "percent_of_heat": 3.0}, {"branch": 3, "at": "q = (0, 0, 1/9)", "equivalent_wavevectors": 2, "frequency_cm-1": 49, "speed_km_per_s": 6.4, "lifetime_ps": 16, "percent_of_heat": 2.7}, {"branch": 3, "at": "q = (0, 1/9, 0)", "equivalent_wavevectors": 2, "frequency_cm-1": 37, "speed_km_per_s": 5.6, "lifetime_ps": 22, "percent_of_heat": 2.3}, {"branch": 2, "at": "q = (1/9, 0, 1/9)", "equivalent_wavevectors": 2, "frequency_cm-1": 33, "speed_km_per_s": 3.0, "lifetime_ps": 55, "percent_of_heat": 1.8}, {"branch": 3, "at": "q = (0, 1/9, 1/9)", "equivalent_wavevectors": 4, "frequency_cm-1": 60, "speed_km_per_s": 5.7, "lifetime_ps": 7.9, "percent_of_heat": 1.8}, {"branch": 1, "at": "q = (1/9, 0, −1/9)", "equivalent_wavevectors": 2, "frequency_cm-1": 34, "speed_km_per_s": 3.1, "lifetime_ps": 47, "percent_of_heat": 1.6}, {"branch": 2, "at": "q = (0, 0, 1/9)", "equivalent_wavevectors": 2, "frequency_cm-1": 25, "speed_km_per_s": 3.4, "lifetime_ps": 32, "percent_of_heat": 1.5}], "heat_capacity_weighted_anharmonic_linewidth_percent_of_frequency": 3.7, "cubic_forces_at_classical_thermal_displacements_percent_of_harmonic": 20, "four_phonon_percent_of_heat_carrying_phonons_scattering": 7, "tunnelling_percent_of_conductivity": 11}, "ground_state": {"method": "r²SCAN+U", "program": "dft", "energy_above_hull_meV_per_atom": 0, "magnetic_order": "antiferromagnetic"}, "notes_on_the_results": {"notes": ["The conductivity would be 7% higher without four-phonon scattering, and unchanged in the relaxation-time approximation.", "Our own correction for the longest sound waves, which phono3py's mesh samples poorly, gives 11% of the conductivity.", "A separate calculation of its harmonic spectrum, by frozen waves, found no imaginary mode at its own wavevectors."]}, "run_times": {"this_property": ["Drawing of randomly displaced supercells: 2 s on 4 vCPUs (Intel Xeon).", "r²SCAN+U single point, 62 runs (spin-polarised): from 65 s (72 atoms, 2×2×2 k-mesh) to 11 min (120 atoms, 6 k-points) on 16 vCPUs, summing to 3.8 h.", "PBEsol+U single point (24 atoms, 36 k-points, spin-polarised): 15 s on 4 vCPUs (Intel Xeon).", "PBEsol+U single point (24 atoms, 150 k-points, spin-polarised): 20 s on 16 vCPUs (Intel Xeon).", "PBEsol+U relaxation (24 atoms, 36 k-points, spin-polarised, 6 steps): 61 s on 16 vCPUs (Intel Xeon).", "PBEsol+U single point with band energies, 2 runs (24 atoms, 150 k-points, spin-polarised): 34 s (bands at 93 k-points) and 53 s (bands at 55 k-points) on 16 vCPUs (Intel Xeon).", "PBEsol+U DFPT permittivity and Born charges with their ground state (24 atoms, 36 k-points, 144-point k-mesh for the field's response in a reduced basis, spin-polarised): 2.9 min on 16 vCPUs (AMD EPYC).", "phono3py and FourPhonon, phonon Boltzmann transport with three-phonon scattering and randomly sampled four-phonon processes, after a fit of force constants to given forces (12 atoms, 729 three-phonon q-points): 6.5 min on 16 vCPUs (Intel Xeon).", "Together these used 64 vCPU-hours."]}}